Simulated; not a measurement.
{"formula": "C4H12N2O8P2Zn2", "space_group": "P-1", "property": "band gap", "method": {"name": "HSE06, without phonons or spin–orbit coupling, but for the values that name the coupling", "program": "dft"}, "structure": {"cell": {"a": 5.033, "b": 10.618, "c": 10.592, "alpha": 67.48, "beta": 87.39, "gamma": 80.58}, "sites": [["N", "2i", 0.1575, 0.3768, 0.0886], ["N", "2i", 0.1438, 0.409, 0.6225], ["H", "2i", 0.0002, 0.3315, 0.1511], ["H", "2i", -0.0152, 0.3755, 0.6854], ["H", "2i", 0.0925, 0.2932, 0.9441], ["H", "2i", 0.1326, 0.2532, 0.5458], ["H", "2i", 0.1472, 0.5904, 0.6614], ["H", "2i", 0.2216, 0.4921, 0.204], ["H", "2i", 0.265, 0.4374, 0.8825], ["H", "2i", 0.3083, 0.3879, 0.4444], ["H", "2i", 0.2986, 0.5897, 0.5086], ["H", "2i", 0.3384, 0.314, 0.1252], ["H", "2i", 0.3264, 0.5584, 0.0341], ["H", "2i", 0.3308, 0.3636, 0.6774], ["Zn", "2i", 0.2142, 0.9873, 0.3595], ["Zn", "2i", 0.2883, 0.9966, 0.8586], ["C", "2i", 0.0996, 0.3944, 0.946], ["C", "2i", 0.1297, 0.3644, 0.5061], ["C", "2i", 0.1275, 0.5616, 0.5745], ["C", "2i", 0.1671, 0.5114, 0.0995], ["P", "2i", 0.2828, 0.8188, 0.1635], ["P", "2i", 0.3362, 0.8314, 0.6724], ["O", "2i", 0.0262, 0.1524, 0.8452], ["O", "2i", 0.165, 0.9533, 0.7064], ["O", "2i", 0.2341, 0.8414, 0.5343], ["O", "2i", 0.302, 0.6938, 0.7851], ["O", "2i", 0.3702, 0.6704, 0.2629], ["O", "2i", 0.4042, 0.8423, 0.0218], ["O", "2i", 0.3833, 0.9219, 0.2179], ["O", "2i", 0.3667, 0.1496, 0.3312]], "relaxed_in": "r²SCAN+rVV10", "starting_structure": "a measured one from the Crystallography Open Database"}, "values": {"band_gap_eV": 6.17, "gap_type": "direct", "valence_top_at": "Γ", "conduction_bottom_at": "Γ", "least_direct_gap_eV": 6.17, "band_gap_with_spin_orbit_eV": 6.17}, "ground_state": {"method": "r²SCAN+rVV10", "program": "dft", "energy_above_hull_meV_per_atom": 82, "band_gap_eV": 4.79, "magnetic_order": "none"}, "notes_on_the_results": {"notes": ["Spin–orbit coupling doesn't change the gap in r²SCAN on this structure, and so is taken not to change HSE06's."], "on_the_method": {"known_error": "In our tests on 19 crystals other than halides to which it gave over 6 eV, HSE06 missed the measured gap, mostly an edge of absorption, by 0.65 eV on average, and was usually too narrow."}}, "run_times": {"this_property": ["HSE06 single point with band energies (60 atoms, 12 k-points, bands at 5 k-points): 43 s on 16 vCPUs (AMD EPYC).", "r²SCAN single point, 2 runs (60 atoms): 10 s (24 k-points) and 23 s (96 k-points) on 16 vCPUs (AMD EPYC).", "r²SCAN single point with band energies, 2 runs (60 atoms, 24 k-points): 12 s (bands at 7 k-points) and 29 s (bands at 80 k-points) on 16 vCPUs (AMD EPYC).", "r²SCAN+SOC single point with band energies (60 atoms, 24 k-points, with a search for the band edges over many further k-points): 32 s on 16 vCPUs (AMD EPYC).", "Together these used 40 vCPU-minutes.", "Of these, the runs added for a study of the band edges with spin–orbit coupling (methods run: r²SCAN, r²SCAN+SOC) used 28 vCPU-minutes.", "A calculation may also rest on runs that weren't added for it."]}}